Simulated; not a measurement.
{"formula": "C2H16B9N", "space_group": "P2_1", "property": "electric field gradients and quadrupole couplings", "method": {"name": "r²SCAN+rVV10", "program": "dft", "known_error": "In our tests on 74 crystals, 83 quadrupole couplings of various elements lay typically 10% from the measured ones, and within 25% four times in five, though small ones can be far off."}, "notes": ["The gradients are for atoms at rest. Vzz is the tensor's principal value of largest size. A coupling is the size of eQVzz/h, for the isotope's tabulated quadrupole moment Q (Stone, IAEA, INDC(NDS)-0833, 2021). A site's number counts its element's sites in the structure's order.", "Our tests had no ²H, and no ¹⁴N in a molecule. Where water or a CH₃, NH₃ or NH₄ group turns, a measured coupling is an average, and can be far smaller.", "The remaining notes are on the crystal's structure and ground state.", "In a crystal of molecules, the gap in r²SCAN+rVV10 was typically 35 to 45% narrower than by G₀W₀ in our tests."], "caution": "Some of these results are doubtful; see the notes after them.", "values": {"sites": {"C1": {"Vzz_1e21_V_per_m2": 2.47, "asymmetry": 0.02}, "C2": {"Vzz_1e21_V_per_m2": -3.89, "asymmetry": 0.08}, "H1": {"Vzz_1e21_V_per_m2": 1.99, "asymmetry": 0.03, "isotope": "2H", "quadrupole_coupling_size_MHz": 0.137, "highest_NQR_line_MHz": 0.104}, "H2": {"Vzz_1e21_V_per_m2": 2.68, "asymmetry": 0.05, "isotope": "2H", "quadrupole_coupling_size_MHz": 0.185, "highest_NQR_line_MHz": 0.141}, "H3": {"Vzz_1e21_V_per_m2": 2.7, "asymmetry": 0.04, "isotope": "2H", "quadrupole_coupling_size_MHz": 0.187, "highest_NQR_line_MHz": 0.142}, "H4": {"Vzz_1e21_V_per_m2": 2.01, "asymmetry": 0.01, "isotope": "2H", "quadrupole_coupling_size_MHz": 0.139, "highest_NQR_line_MHz": 0.105}, "H5": {"Vzz_1e21_V_per_m2": 2.01, "asymmetry": 0.04, "isotope": "2H", "quadrupole_coupling_size_MHz": 0.139, "highest_NQR_line_MHz": 0.105}, "H6": {"Vzz_1e21_V_per_m2": 2.69, "asymmetry": 0.05, "isotope": "2H", "quadrupole_coupling_size_MHz": 0.186, "highest_NQR_line_MHz": 0.141}, "H7": {"Vzz_1e21_V_per_m2": 2.02, "asymmetry": 0.03, "isotope": "2H", "quadrupole_coupling_size_MHz": 0.139, "highest_NQR_line_MHz": 0.106}, "H8": {"Vzz_1e21_V_per_m2": 2.01, "asymmetry": 0.03, "isotope": "2H", "quadrupole_coupling_size_MHz": 0.139, "highest_NQR_line_MHz": 0.106}, "H9": {"Vzz_1e21_V_per_m2": 1.84, "asymmetry": 0.01, "isotope": "2H", "quadrupole_coupling_size_MHz": 0.127, "highest_NQR_line_MHz": 0.096}, "H10": {"Vzz_1e21_V_per_m2": -1.07, "asymmetry": 0.77, "isotope": "2H", "quadrupole_coupling_size_MHz": 0.074, "highest_NQR_line_MHz": 0.07}, "H11": {"Vzz_1e21_V_per_m2": 2.04, "asymmetry": 0.04, "isotope": "2H", "quadrupole_coupling_size_MHz": 0.141, "highest_NQR_line_MHz": 0.107}, "H12": {"Vzz_1e21_V_per_m2": 2.04, "asymmetry": 0.03, "isotope": "2H", "quadrupole_coupling_size_MHz": 0.141, "highest_NQR_line_MHz": 0.107}, "H13": {"Vzz_1e21_V_per_m2": 1.98, "asymmetry": 0.12, "isotope": "2H", "quadrupole_coupling_size_MHz": 0.137, "highest_NQR_line_MHz": 0.107}, "H14": {"Vzz_1e21_V_per_m2": -1.06, "asymmetry": 0.15, "isotope": "2H", "quadrupole_coupling_size_MHz": 0.073, "highest_NQR_line_MHz": 0.058}, "H15": {"Vzz_1e21_V_per_m2": -1.05, "asymmetry": 0.33, "isotope": "2H", "quadrupole_coupling_size_MHz": 0.073, "highest_NQR_line_MHz": 0.06}, "H16": {"Vzz_1e21_V_per_m2": 1.98, "asymmetry": 0.04, "isotope": "2H", "quadrupole_coupling_size_MHz": 0.137, "highest_NQR_line_MHz": 0.104}, "B1": {"Vzz_1e21_V_per_m2": -1.09, "asymmetry": 0.15, "Vzz_axis": "towards a neighbouring H", "isotope": "11B", "quadrupole_coupling_size_MHz": 1.07, "highest_NQR_line_MHz": 0.535}, "B2": {"Vzz_1e21_V_per_m2": -0.71, "asymmetry": 0.7, "Vzz_axis": "towards a neighbouring H", "isotope": "11B", "quadrupole_coupling_size_MHz": 0.694, "highest_NQR_line_MHz": 0.374}, "B3": {"Vzz_1e21_V_per_m2": -0.92, "asymmetry": 0.25, "Vzz_axis": "towards a neighbouring H", "isotope": "11B", "quadrupole_coupling_size_MHz": 0.905, "highest_NQR_line_MHz": 0.457}, "B4": {"Vzz_1e21_V_per_m2": -1.2, "asymmetry": 0.9, "Vzz_axis": "at 12° to the line to its nearest atom, an H", "isotope": "11B", "quadrupole_coupling_size_MHz": 1.18, "highest_NQR_line_MHz": 0.666}, "B5": {"Vzz_1e21_V_per_m2": -1.49, "asymmetry": 0.89, "Vzz_axis": "at 12° to the line to its nearest atom, an H", "isotope": "11B", "quadrupole_coupling_size_MHz": 1.46, "highest_NQR_line_MHz": 0.822}, "B6": {"Vzz_1e21_V_per_m2": 1.43, "asymmetry": 0.93, "Vzz_axis": "towards a neighbouring N", "isotope": "11B", "quadrupole_coupling_size_MHz": 1.4, "highest_NQR_line_MHz": 0.795}, "B7": {"Vzz_1e21_V_per_m2": -2.01, "asymmetry": 0.61, "Vzz_axis": "at 14° to the line to its nearest atom, an H", "isotope": "11B", "quadrupole_coupling_size_MHz": 1.97, "highest_NQR_line_MHz": 1.05}, "B8": {"Vzz_1e21_V_per_m2": 1.78, "asymmetry": 0.4, "Vzz_axis": "at 82° to the line to its nearest atom, an H", "isotope": "11B", "quadrupole_coupling_size_MHz": 1.74, "highest_NQR_line_MHz": 0.895}, "B9": {"Vzz_1e21_V_per_m2": -1.55, "asymmetry": 0.65, "Vzz_axis": "at 23° to the line to its nearest atom, an H", "isotope": "11B", "quadrupole_coupling_size_MHz": 1.52, "highest_NQR_line_MHz": 0.811}, "N": {"Vzz_1e21_V_per_m2": -2.19, "asymmetry": 0.03, "isotope": "14N", "quadrupole_coupling_size_MHz": 1.08, "highest_NQR_line_MHz": 0.818}}}, "structure": {"cell": {"a": 5.502, "b": 8.905, "c": 9.754, "beta": 90.32}, "sites": [["C", "2a", 0.0124, -0.0002, 0.1721], ["C", "2a", 0.1161, 0.5, 0.7011], ["H", "2a", 0.0596, -0.0027, 0.631], ["H", "2a", 0.0682, 0.1143, 0.147], ["H", "2a", 0.1054, 0.4562, 0.9092], ["H", "2a", 0.1063, 0.6674, 0.1105], ["H", "2a", 0.0954, 0.3444, 0.1083], ["H", "2a", 0.1721, 0.9276, 0.1816], ["H", "2a", 0.1865, 0.7769, 0.4001], ["H", "2a", 0.2373, 0.2218, 0.3936], ["H", "2a", 0.2761, 0.1495, 0.7796], ["H", "2a", 0.3187, 0.9343, 0.8043], ["H", "2a", 0.4039, 0.7192, 0.8476], ["H", "2a", 0.4326, 0.0152, 0.9899], ["H", "2a", 0.4352, 1.0031, 0.5167], ["H", "2a", 0.443, 0.8207, 0.6591], ["H", "2a", 0.4719, 0.2032, 0.6453], ["H", "2a", 0.4863, 0.3178, 0.8373], ["B", "2a", 0.1455, 0.5011, 0.3304], ["B", "2a", 0.2393, 0.4038, 0.1822], ["B", "2a", 0.2418, 0.6048, 0.1872], ["B", "2a", 0.2955, 0.6709, 0.3582], ["B", "2a", 0.3155, 0.337, 0.3505], ["B", "2a", 0.3503, 0.5046, 0.4655], ["B", "2a", 0.4966, 0.5084, 0.1247], ["B", "2a", 0.4818, 0.1974, 0.7833], ["B", "2a", 0.4776, 0.8293, 0.7931], ["N", "2a", 0.2189, 0.5006, 0.5991]], "relaxed_in": "r²SCAN+rVV10", "starting_structure": "a measured one from the Crystallography Open Database"}, "ground_state": {"method": "r²SCAN+rVV10", "program": "dft", "energy_above_hull_meV_per_atom": 172, "magnetic_order": "none"}, "notes_on_the_results": {"notes": ["By Löwdin's projections, B7's p orbital along the axis of Vzz holds 0.97 electrons, and the two across it 0.66 each on average; B8's p orbital along the axis of Vzz holds 0.65 electrons, and the two across it 0.94 each on average; B9's p orbital along the axis of Vzz holds 0.99 electrons, and the two across it 0.73 each on average. These counts move charge from anions to cations, so they compare only between sites with like neighbours, and to about 0.03 electron. In our tests such counts followed large changes of a gradient, but not always those of about 10%.", "Where the asymmetry is near 1, Vzz's sign and axis say little."]}, "run_times": {"this_property": ["r²SCAN+rVV10 single point with electric field gradients (56 atoms, 90 k-points): 21 s on 16 vCPUs (AMD EPYC).", "r²SCAN+rVV10 single point (56 atoms, 90 k-points): 28 s on 16 vCPUs (AMD EPYC).", "Together these used 13 vCPU-minutes."]}}